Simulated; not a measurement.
{"formula": "GaSe", "space_group": "R3m", "property": "point defect", "of": {"defect": "N on Se's site", "site": ["Se", "3a", 0, 0, 0.2853]}, "method": {"name": "HSE06 supercell at one k-point, with the atoms relaxed from where r²SCAN+rVV10 left them after a search in PBEsol, and corrected for its size, with r²SCAN+rVV10's changes of energy in a larger supercell of 128 atoms", "program": "VASP 6.6.1, with our DFT code for the band gap and the permittivities, and pydefect 0.10.1 for the correction", "known_error": "Only two deep acceptors' levels were checked, which were 0.06 and 0.13 eV deeper than measured; those tests had no larger supercell and no relaxation in the hybrid."}, "notes": ["Only the nearest neighbours are listed, so longer bonds may be left out. An element's sites are numbered in the order in which the structure lists them.", "The remaining notes are on the crystal's structure and ground state.", "The gap in r²SCAN+rVV10 is typically 20 to 30% too narrow, by our tests."], "caution": "Some of these results are doubtful; see the notes after them.", "values": {"host_band_gap_eV": 1.83, "stable_charges": [0, -1], "transition_levels": [{"charges": "0/-1", "above_valence_band_eV": null, "below_conduction_band_eV": null}]}, "structure": {"cell": {"a": 3.755, "c": 24.09}, "sites": [["Ga", "3a", 0, 0, 0], ["Ga", "3a", 0, 0, 0.1009], ["Se", "3a", 0, 0, 0.2853], ["Se", "3a", 0, 0, 0.4823]], "relaxed_in": "r²SCAN+rVV10", "starting_structure": "a calculated one from the Materials Project"}, "ground_state": {"method": "r²SCAN+rVV10", "program": "our DFT code", "energy_above_hull_meV_per_atom": 0, "magnetic_order": "none"}, "notes_on_the_results": {"notes": ["Charges from +1 to −1 were calculated, in a supercell of 48 atoms whose images lie 11.2 Å apart. There, at one mean-value k-point, away from Γ, VASP relaxed 16 defect structures with PBEsol, and then, with r²SCAN+rVV10, the best at each charge that the defect held. A relaxation stops, often at its first step in the second functional, once it is predicted to gain under 4 meV more in the first or 8 meV in the second, and that gain is counted. One that runs out of steps may have up to 50 meV left. The size correction (after Kumagai and Oba) uses a static permittivity of 6.1 to 10.4 by axis. Each of two sites of Se had its own search through the charges. The numbers here are for the site Se1, on which the defect costs least in r²SCAN+rVV10, to within 0.05 eV, at a charge of 0.", "VASP then relaxed the perfect cell and three of the defect's structures in HSE06, on the same lattice but without dispersion forces. The perfect cell's atoms moved by up to 0.01 Å, which gained 0.01 eV, and the defect's structures were given the same moves beforehand. The valence-band top is the perfect cell's highest level, moved by r²SCAN's step from its k-point to the true top. The gap of 1.83 eV is HSE06's by our DFT code on r²SCAN's structure, less the 0.01 eV by which relaxing narrowed it at the cell's k-point.", "A carrier is widely spread in the hybrid. In so small a cell its exchange with itself and the size correction then make its level too deep, so that isn't settled. In our tests such acceptors came out 0.15 to 0.35 eV deeper than measured.", "With r²SCAN+rVV10, VASP also relaxed the states that are stable or nearly so in a larger supercell, of 128 atoms whose images lie 15.0 Å apart, and corrected them likewise. That changed their energies by +0.27 eV at +1, +0.12 eV at 0 and +0.01 eV at −1. HSE06 wasn't run in that cell, and its energies at those charges are given the same changes. A still larger cell might move a level by up to as much again, either way.", "As the Fermi level rises through the gap, the defect's charge goes from 0 to −1. (0/−1) isn't settled, and came out 0.17 eV above the valence-band top and 1.66 eV below the conduction-band bottom. No positive state was found to be stable in the gap (though the crossing (+1/0) lies only 0.27 eV inside the valence band).", "Counting from the valence-band top, the study from r²SCAN+rVV10's energies, in HSE06's gap of 1.84 eV on r²SCAN's structure, has (0/−1) at 0.07 eV.", "At a charge of −1, it has 3 Ga at 1.91 Å, where Se had 3 Ga at 2.45 Å, and lies 0.5 Å off the site. At a charge of 0, with one unpaired electron, it has 3 Ga at 1.92 Å, where Se had 3 Ga at 2.45 Å, and lies 0.6 Å off the site.", "The defect's own relaxation in HSE06 gained 0.02 eV at +1, 0.01 eV at 0 and 0.01 eV at −1. At a charge of 0 a carrier has a wide orbital, which in so small a cell gains up to 0.11 eV too much by exchange with itself, so it may be bound that much less.", "The following capture's numbers are only for information, and aren't settled, since its level isn't. At a charge of 0 the defect can capture an electron from the conduction-band bottom, which frees 1.66 eV. The atoms then move, by 1.0 amu^½ Å in mass-weighted distance, and give 0.11 eV to phonons, so the emission peaks at 1.55 eV. Of that relaxation, 0.05 eV is the correction for the cell's size, mostly for the ions' polarisation beyond it. The motion and its forces are only those within the cell. They relax too little within the cell for the phonons' energy to be told from noise, but by a classical estimate the band is 0.18 eV wide at half its height at 300 K. As it came, that energy is 31 meV, for a Huang–Rhys factor of 3.7, which is only for information. The two states' parabolas cross 5.3 eV up, which is the classical barrier to capture without light. Any error in HSE06's gap passes into these energies.", "The levels on the other site are only for information, and are from r²SCAN+rVV10's energies in the first supercell, counted from HSE06's valence-band top. On Se2 it costs as much in mid-gap, and has (0/−1) at 0.19 eV."]}, "run_times": {"this_property": ["Our DFT code, r²SCAN single point, 2 runs (4 atoms): 5 s (100 k-points) and 12 s (400 k-points) on 4 vCPUs.", "Our DFT code, r²SCAN single point with band energies, 4 runs (4 atoms): from 7 s (100 k-points, bands at 25 k-points) to 11 s (100 k-points, bands at 80 k-points) on 4 vCPUs, summing to 36 s.", "Our DFT code, HSE06 single point with band energies (4 atoms, 196 k-points, bands at 2 k-points): 23 s on 16 vCPUs (AMD EPYC).", "Our DFT code, r²SCAN DFPT Γ-point phonons, permittivity and Born charges with their ground state (4 atoms, 256 k-points, 864-point k-mesh for the density and further k-points of its own for the field's response): 31 s on 16 vCPUs (AMD EPYC).", "pydefect, finite-size charge corrections, 22 runs: 2 to 4 s each on 4 vCPUs, summing to 51 s.", "Its runs, timed or not, include those on the perfect crystal, and the semilocal search for the defect's structures."]}}